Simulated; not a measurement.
{"material": "SrHfO₃/BiScO₃ on KNbO₃(001)", "family": "junctions of perovskite oxides", "design": {"substrate": "KNbO3", "face": "001", "first": "SrHfO3", "second": "BiScO3"}, "junction": "SrHfO₃/BiScO₃ on KNbO₃(001)", "structure": "perovskite", "substrate": "KNbO₃", "face": "(001)", "method": {"program": "dft", "version": "0.2.0 for most permittivities and relaxations of superlattices", "settings": "PAW at 520 eV. Each layer is relaxed in r²SCAN as a strained bulk crystal. Its band edges are those of a dielectric-dependent hybrid, which is PBE0 with its share of exact exchange set once to the inverse of the layer's electronic permittivity in r²SCAN. r²SCAN adds the shifts from a finer k-mesh and from spin–orbit coupling. The potentials at the atoms of an r²SCAN superlattice line up the two layers, whose middles are held while the interfaces relax, and the barriers are the mean of its two interfaces'."}, "check_against_measurements": {"summary": "The barrier for holes was compared with five measured junctions (Schafranek et al., 2011; Treske et al., 2015; Baniecki et al., 2017; Kim et al., 2019; Hoffmann et al., 2026), which are too few for a verdict. Two of the five are photoemission values that their authors think 0.3 and 0.4 eV too small, and two more junctions were left out since laboratories disagree. Its mean error was 0.58 eV in a value, more than the measured values' mean size of 0.34 eV, and 0.43 eV in a change between two junctions, which beats predicting no change (0.73 eV) only through one of the five. Two barriers calculated as 1.1 eV were measured as 0.16 and 0.30 eV, and one calculated as −0.54 eV as 0.15 eV. HSE06, which hadn't been chosen beforehand, did better on the same five, with 0.37 eV in a value and 0.16 eV in a change. The barrier for electrons did worse than predicting no change, with a mean error of 1.2 eV on six junctions, whose values were derived from valence offsets and gaps, or from tunnelling fits that their authors call underestimates (Kim et al., 2017 and 2019; Cho et al., 2021). Alloys and the gaps are unchecked.", "properties": {"barrier for holes": {"bar": "missed, with too few cases, an error in a change of 0.43 eV, against a bar of 0.35 and 0.73 for predicting no change, and an error in a value of 0.58 eV, against a bar of 0.17", "least_change_taken_as_resolved": "0.75 eV"}}, "failed": {"barrier for electrons": "an error in a change of 0.83 eV, against a bar of 0.13 and 0.27 for predicting no change"}}, "warnings": "An alloy is one small ordered cell, the interfaces are undoped, and the atoms don't vibrate. Whether a layer could be grown, or would relax its strain, separate or take another structure, is untested. Each bulk layer keeps a centre of inversion, so a ferroelectric is calculated unpolarised. The superlattice's free planes can polarise. In five junctions with a titanate, barring their moves in the plane changed the r²SCAN line-up by up to 0.05 eV. Relaxed in the DFT code's r²SCAN, eleven alloys' lattice constants lay from 0.1% below to 0.8% above the interpolated ones, so an alloy's strains can be out by that much. Two B cations in equal amounts are in rock-salt order, whose gap may be far from a random alloy's. The layers share an AO plane at one interface and a BO₂ plane at the other, and the barriers are the mean of the two. Those planes leave no charge even where the cations' valences differ, so any electron gas is left out.", "definitions": "The barrier for electrons is the second layer's conduction edge less the first's, and that for holes is the first's valence edge less the second's. Of the four methods, the last is the result, and the only one that the check against measurements speaks of. The substrate only sets the lattice in the plane. Strain is positive under tension, against a lattice that in an alloy is interpolated linearly between calculated ones.", "barriers_from_the_first_layer_into_the_second_eV": {"r²SCAN": {"electrons": -0.66, "holes": -0.756}, "HSE06": {"electrons": -0.781, "holes": -1.076}, "dielectric-dependent hybrid": {"electrons": -1.027, "holes": -1.418}, "that hybrid with spin–orbit coupling": {"electrons": -1.465, "holes": -1.336}}, "calculated_alignment": "straddling (type I)", "layers": [{"material": "SrHfO₃", "is_an_ordered_model_of_an_alloy": false, "strains_along_the_cell_vectors_in_the_plane_percent": [-2.21, -2.21], "principal_strains_in_the_plane_percent": [-2.21, -2.21], "strain_along_the_growth_percent": 2.28, "mean_bonds_A": {"Hf–O": 2.067}, "mean_B_O_B_angles_degrees": {"in the plane": 153.2, "across the plane": 175.6}, "electronic_permittivity_r2scan": 4.1, "share_of_exact_exchange": 0.244, "orbitals_of_the_edges_r2scan": {"valence": {"O 2p": 0.98, "Hf 5p": 0.008, "Hf 4f": 0.01}, "conduction": {"O 2p": 0.033, "Hf 5d": 0.961}}, "gap_eV": {"r²SCAN": 4.688, "HSE06": 5.766, "dielectric-dependent hybrid": 6.456, "that hybrid with spin–orbit coupling": 6.318}, "structure_before_relaxing_A": {"symbols": ["O", "O", "O", "O", "O", "O", "O", "O", "O", "O", "O", "O", "Hf", "Hf", "Hf", "Hf", "Sr", "Sr", "Sr", "Sr"], "cell": [[5.652, 0.0, 0.0], [0.0, 5.652, 0.0], [0.0, 0.0, 8.284571]], "positions": [[1.2717, 1.5543, -0.207118], [4.0977, 1.2717, 0.207118], [1.5543, 4.3803, -0.207118], [4.3803, 4.0977, 0.207118], [0.282595, 0.0, 2.071143], [2.543405, 2.826, 2.071143], [1.5543, 1.2717, 4.349404], [4.3803, 1.5543, 3.935167], [1.2717, 4.0977, 4.349404], [4.0977, 4.3803, 3.935167], [-0.282595, 0.0, 6.213429], [3.108595, 2.826, 6.213429], [0.0, 0.0, 0.0], [2.826, 2.826, 0.0], [0.0, 0.0, 4.142286], [2.826, 2.826, 4.142286], [2.826, 0.0, 2.071143], [0.0, 2.826, 2.071143], [2.826, 0.0, 6.213429], [0.0, 2.826, 6.213429]]}, "structure_after_relaxing_A": {"symbols": ["O", "O", "O", "O", "O", "O", "O", "O", "O", "O", "O", "O", "Hf", "Hf", "Hf", "Hf", "Sr", "Sr", "Sr", "Sr"], "cell": [[5.652, 0.0, 0.0], [0.0, 5.652, 0.0], [0.0, -0.012774, 8.3606]], "positions": [[1.078001, 1.73524, 8.310459], [3.904001, 1.077986, 0.050141], [1.747999, 4.56124, 8.310459], [4.573999, 3.903986, 0.050141], [0.08092, -0.003193, 2.09015], [2.74508, 2.822807, 2.09015], [1.747999, 1.071599, 4.230442], [4.573999, 1.741627, 4.130159], [1.078001, 3.897599, 4.230442], [3.904001, 4.567627, 4.130159], [5.57108, -0.00958, 6.27045], [2.90692, 2.81642, 6.27045], [0.0, 0.0, -0.0], [2.826, 2.826, 0.0], [0.0, -0.006387, 4.1803], [2.826, 2.819613, 4.1803], [2.808159, -0.003193, 2.09015], [0.017841, 2.822807, 2.09015], [2.843841, -0.00958, 6.27045], [-0.017841, 2.81642, 6.27045]]}}, {"material": "BiScO₃", "is_an_ordered_model_of_an_alloy": false, "strains_along_the_cell_vectors_in_the_plane_percent": [-0.79, -0.79], "principal_strains_in_the_plane_percent": [-0.79, -0.79], "strain_along_the_growth_percent": 0.53, "mean_bonds_A": {"Sc–O": 2.113}, "mean_B_O_B_angles_degrees": {"in the plane": 143.4, "across the plane": 143.7}, "electronic_permittivity_r2scan": 6.05, "share_of_exact_exchange": 0.165, "orbitals_of_the_edges_r2scan": {"valence": {"O 2p": 0.785, "Sc 4s": 0.006, "Sc 3d": 0.022, "Bi 6s": 0.16, "Bi 6p": 0.022}, "conduction": {"O 2s": 0.133, "O 2p": 0.115, "Sc 3s": 0.006, "Sc 4s": 0.013, "Sc 3d": 0.215, "Bi 6p": 0.518}}, "gap_eV": {"r²SCAN": 3.272, "HSE06": 3.909, "dielectric-dependent hybrid": 4.011, "that hybrid with spin–orbit coupling": 3.518}, "structure_before_relaxing_A": {"symbols": ["O", "O", "O", "O", "O", "O", "O", "O", "O", "O", "O", "O", "Sc", "Sc", "Sc", "Sc", "Bi", "Bi", "Bi", "Bi"], "cell": [[5.652, 0.0, 0.0], [0.0, 5.652, 0.0], [0.0, 0.0, 8.095428]], "positions": [[1.2717, 1.5543, -0.20238], [4.0977, 1.2717, 0.20238], [1.5543, 4.3803, -0.20238], [4.3803, 4.0977, 0.20238], [0.282608, 0.0, 2.023857], [2.543392, 2.826, 2.023857], [1.2717, 1.5543, 4.250094], [4.0977, 1.2717, 3.845334], [1.5543, 4.3803, 4.250094], [4.3803, 4.0977, 3.845334], [-0.282608, 0.0, 6.071571], [3.108608, 2.826, 6.071571], [0.0, 0.0, 0.0], [2.826, 2.826, 0.0], [0.0, 0.0, 4.047714], [2.826, 2.826, 4.047714], [2.826, 0.0, 2.023857], [0.0, 2.826, 2.023857], [2.826, 0.0, 6.071571], [0.0, 2.826, 6.071571]]}, "structure_after_relaxing_A": {"symbols": ["O", "O", "O", "O", "O", "O", "O", "O", "O", "O", "O", "O", "Sc", "Sc", "Sc", "Sc", "Bi", "Bi", "Bi", "Bi"], "cell": [[5.652, 0.0, 0.0], [0.0, 5.652, 0.0], [0.0, 0.0, 8.100081]], "positions": [[1.06234, 1.742966, 7.647841], [3.88834, 1.083034, 0.452239], [1.76366, 4.568966, 7.647841], [4.58966, 3.909034, 0.452239], [0.641438, 0.169965, 2.02502], [2.184562, 2.995965, 2.02502], [1.06234, 1.742966, 4.502279], [3.88834, 1.083034, 3.597801], [1.76366, 4.568966, 4.502279], [4.58966, 3.909034, 3.597801], [5.010562, -0.169965, 6.07506], [3.467438, 2.656035, 6.07506], [0.0, 0.0, 0.0], [2.826, 2.826, 0.0], [-0.0, 0.0, 4.05004], [2.826, 2.826, 4.05004], [2.873962, -0.202328, 2.02502], [-0.047962, 2.623672, 2.02502], [2.778038, 0.202328, 6.07506], [0.047962, 3.028328, 6.07506]]}}], "superlattice": {"thicknesses_A": {"BiScO₃": 22.3, "SrHfO₃": 27.2}, "atoms_held": [1, 3, 6, 8, 11, 14, 17, 20, 23, 26, 29, 31, 34, 36, 39, 42, 45, 48, 51, 53, 56, 59, 63, 66, 70, 73, 76, 79, 82, 85, 89, 92, 95, 98, 102, 105, 108, 111, 115, 118], "structure_before_relaxing_A": {"symbols": ["O", "O", "O", "O", "O", "O", "O", "O", "O", "O", "O", "O", "O", "O", "O", "O", "O", "O", "O", "O", "O", "O", "O", "O", "O", "O", "O", "O", "O", "O", "O", "O", "O", "Sc", "Sc", "Sc", "Sc", "Sc", "Sc", "Sc", "Sc", "Sc", "Sc", "Sc", "Bi", "Bi", "Bi", "Bi", "Bi", "Bi", "Bi", "Bi", "Bi", "Bi", "Bi", "O", "O", "O", "O", "O", "O", "O", "O", "O", "O", "O", "O", "O", "O", "O", "O", "O", "O", "O", "O", "O", "O", "O", "O", "O", "O", "O", "O", "O", "O", "O", "O", "O", "O", "O", "O", "O", "O", "O", "Hf", "Hf", "Hf", "Hf", "Hf", "Hf", "Hf", "Hf", "Hf", "Hf", "Hf", "Hf", "Hf", "Sr", "Sr", "Sr", "Sr", "Sr", "Sr", "Sr", "Sr", "Sr", "Sr", "Sr", "Sr", "Sr"], "cell": [[5.652, 0.0, 0.0], [0.0, 5.652, 0.0], [0.0, -0.041516, 49.447173]], "positions": [[1.06234, 1.701451, 48.994933], [1.06234, 1.742966, 7.647841], [1.06234, 1.742966, 15.747922], [3.88834, 1.083034, 8.55232], [3.88834, 1.083034, 16.652401], [1.76366, 4.527451, 48.994933], [1.76366, 4.568966, 7.647841], [1.76366, 4.568966, 15.747922], [4.58966, 3.909034, 8.55232], [4.58966, 3.909034, 16.652401], [0.641438, 0.169965, 2.02502], [0.641438, 0.169965, 10.125101], [0.641438, 0.169965, 18.225182], [2.184562, 2.995965, 2.02502], [2.184562, 2.995965, 10.125101], [2.184562, 2.995965, 18.225182], [1.06234, 1.742966, 4.502279], [1.06234, 1.742966, 12.60236], [1.06234, 1.742966, 20.702441], [3.88834, 1.083034, 3.597801], [3.88834, 1.083034, 11.697882], [3.88834, 1.083034, 19.797963], [1.76366, 4.568966, 4.502279], [1.76366, 4.568966, 12.60236], [1.76366, 4.568966, 20.702441], [4.58966, 3.909034, 3.597801], [4.58966, 3.909034, 11.697882], [4.58966, 3.909034, 19.797963], [5.010562, 5.482035, 6.07506], [5.010562, 5.482035, 14.175141], [3.467438, 2.656035, 6.07506], [3.467438, 2.656035, 14.175141], [3.467438, 2.656035, 22.275222], [-0.0, -0.0, 0.0], [-0.0, -0.0, 8.100081], [-0.0, -0.0, 16.200162], [2.826, 2.826, 8.100081], [2.826, 2.826, 16.200162], [-0.0, -0.0, 4.05004], [-0.0, -0.0, 12.150121], [-0.0, -0.0, 20.250202], [2.826, 2.826, 4.05004], [2.826, 2.826, 12.150121], [2.826, 2.826, 20.250202], [2.873962, 5.449672, 2.02502], [2.873962, 5.449672, 10.125101], [2.873962, 5.449672, 18.225182], [5.604038, 2.623672, 2.02502], [5.604038, 2.623672, 10.125101], [5.604038, 2.623672, 18.225182], [2.778038, 0.202328, 6.07506], [2.778038, 0.202328, 14.175141], [0.047962, 3.028328, 6.07506], [0.047962, 3.028328, 14.175141], [0.047962, 3.028328, 22.275222], [1.078001, 1.74482, 24.315232], [1.078001, 1.732046, 32.675832], [1.078001, 1.719272, 41.036432], [3.904001, 1.074792, 24.415514], [3.904001, 1.062018, 32.776114], [3.904001, 1.049244, 41.136714], [3.904001, 1.077986, 0.050141], [1.747999, 4.57082, 24.315232], [1.747999, 4.558046, 32.675832], [1.747999, 4.545272, 41.036432], [4.573999, 3.900792, 24.415514], [4.573999, 3.888018, 32.776114], [4.573999, 3.875244, 41.136714], [4.573999, 3.903986, 0.050141], [0.08092, -0.006387, 26.455523], [0.08092, -0.019161, 34.816123], [0.08092, -0.031935, 43.176723], [2.74508, 2.819613, 26.455523], [2.74508, 2.806839, 34.816123], [2.74508, 2.794065, 43.176723], [1.747999, 1.068405, 28.595815], [1.747999, 1.055631, 36.956415], [1.747999, 1.042857, 45.317015], [4.573999, 1.738433, 28.495532], [4.573999, 1.725659, 36.856132], [4.573999, 1.712885, 45.216732], [1.078001, 3.894405, 28.595815], [1.078001, 3.881631, 36.956415], [1.078001, 3.868857, 45.317015], [3.904001, 4.564433, 28.495532], [3.904001, 4.551659, 36.856132], [3.904001, 4.538885, 45.216732], [5.57108, 0.0, 22.275223], [5.57108, -0.012774, 30.635823], [5.57108, -0.025548, 38.996423], [5.57108, -0.038322, 47.357023], [2.90692, 2.813226, 30.635823], [2.90692, 2.800452, 38.996423], [2.90692, 2.787678, 47.357023], [-0.0, -0.003194, 24.365373], [-0.0, -0.015968, 32.725973], [-0.0, -0.028742, 41.086573], [2.826, 2.822806, 24.365373], [2.826, 2.810032, 32.725973], [2.826, 2.797258, 41.086573], [2.826, 2.826, -0.0], [-0.0, -0.009581, 28.545673], [-0.0, -0.022355, 36.906273], [-0.0, -0.035129, 45.266873], [2.826, 2.816419, 28.545673], [2.826, 2.803645, 36.906273], [2.826, 2.790871, 45.266873], [2.808159, -0.006387, 26.455523], [2.808159, -0.019161, 34.816123], [2.808159, -0.031935, 43.176723], [0.017841, 2.819613, 26.455523], [0.017841, 2.806839, 34.816123], [0.017841, 2.794065, 43.176723], [2.843841, 0.0, 22.275223], [2.843841, -0.012774, 30.635823], [2.843841, -0.025548, 38.996423], [2.843841, -0.038322, 47.357023], [5.634159, 2.813226, 30.635823], [5.634159, 2.800452, 38.996423], [5.634159, 2.787678, 47.357023]]}, "structure_after_relaxing_A": {"symbols": ["O", "O", "O", "O", "O", "O", "O", "O", "O", "O", "O", "O", "O", "O", "O", "O", "O", "O", "O", "O", "O", "O", "O", "O", "O", "O", "O", "O", "O", "O", "O", "O", "O", "Sc", "Sc", "Sc", "Sc", "Sc", "Sc", "Sc", "Sc", "Sc", "Sc", "Sc", "Bi", "Bi", "Bi", "Bi", "Bi", "Bi", "Bi", "Bi", "Bi", "Bi", "Bi", "O", "O", "O", "O", "O", "O", "O", "O", "O", "O", "O", "O", "O", "O", "O", "O", "O", "O", "O", "O", "O", "O", "O", "O", "O", "O", "O", "O", "O", "O", "O", "O", "O", "O", "O", "O", "O", "O", "O", "Hf", "Hf", "Hf", "Hf", "Hf", "Hf", "Hf", "Hf", "Hf", "Hf", "Hf", "Hf", "Hf", "Sr", "Sr", "Sr", "Sr", "Sr", "Sr", "Sr", "Sr", "Sr", "Sr", "Sr", "Sr", "Sr"], "cell": [[5.652, 0.0, 0.0], [0.0, 5.652, 0.0], [0.0, -0.041516, 49.447173]], "positions": [[1.07144, 1.706073, 49.186235], [1.06234, 1.742966, 7.647841], [1.050632, 1.753206, 15.759603], [3.88834, 1.083034, 8.55232], [3.893271, 1.089885, 16.674769], [1.783618, 4.531059, 49.199663], [1.76366, 4.568966, 7.647841], [1.757171, 4.570989, 15.739697], [4.58966, 3.909034, 8.55232], [4.595049, 3.913586, 16.665738], [0.624876, 0.19057, 2.047159], [0.641438, 0.169965, 10.125101], [0.635171, 0.236143, 18.206503], [2.230591, 2.970119, 2.030349], [2.184562, 2.995965, 10.125101], [2.19664, 2.952404, 18.204071], [1.075011, 1.737744, 4.497905], [1.06234, 1.742966, 12.60236], [1.055041, 1.759371, 20.660371], [3.917101, 1.099452, 3.558939], [3.88834, 1.083034, 11.697882], [3.879985, 1.070491, 19.828712], [1.777705, 4.56962, 4.487358], [1.76366, 4.568966, 12.60236], [1.729418, 4.559245, 20.542953], [4.596657, 3.902956, 3.593153], [4.58966, 3.909034, 11.697882], [4.65282, 3.839389, 20.032066], [5.007454, 5.484614, 6.076648], [5.010562, 5.482035, 14.175141], [3.475785, 2.650768, 6.077228], [3.467438, 2.656035, 14.175141], [3.341489, 2.761062, 22.306175], [0.048748, -0.031436, -0.0413], [0.0, 0.0, 8.100081], [-0.015506, -0.003571, 16.185196], [2.826, 2.826, 8.100081], [2.837432, 2.837809, 16.200134], [-0.013842, -0.012852, 4.052825], [0.0, 0.0, 12.150121], [0.04076, 0.028227, 20.253692], [2.856211, 2.825315, 4.060034], [2.826, 2.826, 12.150121], [2.757134, 2.841716, 20.24206], [2.838841, 5.445653, 1.995707], [2.873962, 5.449672, 10.125101], [2.847148, 5.483871, 18.269131], [5.617311, 2.566313, 1.990805], [5.604038, 2.623672, 10.125101], [5.629426, 2.58617, 18.232545], [2.770212, 0.197358, 6.074164], [2.778038, 0.202328, 14.175141], [0.057786, 3.019346, 6.061491], [0.047962, 3.028328, 14.175141], [-0.109772, 3.142472, 22.105716], [1.167721, 1.701714, 24.071213], [1.078001, 1.732046, 32.675832], [1.075537, 1.723844, 41.022577], [3.968857, 1.154088, 24.612374], [3.904001, 1.062018, 32.776114], [3.908335, 1.058817, 41.15121], [3.902792, 1.091927, 0.373683], [1.727167, 4.562298, 24.222965], [1.747999, 4.558046, 32.675832], [1.748177, 4.548738, 41.021601], [4.527294, 3.987409, 24.659093], [4.573999, 3.888018, 32.776114], [4.565632, 3.884219, 41.15066], [4.561877, 3.88268, 0.336622], [0.251085, 0.072211, 26.464295], [0.08092, -0.019161, 34.816123], [0.133931, -0.044883, 43.177784], [2.587463, 2.798863, 26.45988], [2.74508, 2.806839, 34.816123], [2.687086, 2.783037, 43.176507], [1.757936, 1.061437, 28.6873], [1.747999, 1.055631, 36.956415], [1.71331, 1.089178, 45.377561], [4.553268, 1.707862, 28.459282], [4.573999, 1.725659, 36.856132], [4.569915, 1.722202, 45.140124], [1.083726, 3.890515, 28.645719], [1.078001, 3.881631, 36.956415], [1.116144, 3.913299, 45.383113], [3.945598, 4.523829, 28.416821], [3.904001, 4.551659, 36.856132], [3.902676, 4.54217, 45.1378], [5.274623, -0.188307, 22.316663], [5.530442, -0.012811, 30.636604], [5.57108, -0.025548, 38.996423], [5.387482, -0.074417, 47.347198], [2.946843, 2.844169, 30.636581], [2.90692, 2.800452, 38.996423], [3.085479, 2.744972, 47.364816], [-0.009442, 0.038402, 24.384907], [0.0, -0.015968, 32.725973], [0.001512, -0.023282, 41.091644], [2.84543, 2.862571, 24.392092], [2.826, 2.810032, 32.725973], [2.821939, 2.80252, 41.083005], [2.767976, 2.809398, -0.034716], [0.021796, -0.0135, 28.545219], [0.0, -0.022355, 36.906273], [-0.01669, -0.020876, 45.28422], [2.817271, 2.805655, 28.547754], [2.826, 2.803645, 36.906273], [2.837187, 2.803301, 45.252625], [2.816681, -0.015494, 26.465482], [2.808159, -0.019161, 34.816123], [2.789462, -0.009335, 43.169752], [0.020557, 2.799996, 26.479266], [0.017841, 2.806839, 34.816123], [0.031455, 2.819341, 43.170764], [2.76006, 0.220733, 22.313351], [2.868458, -0.04042, 30.642353], [2.843841, -0.025548, 38.996423], [2.84972, -0.006092, 47.316945], [5.62473, 2.798232, 30.637476], [5.634159, 2.800452, 38.996423], [5.621918, 2.826234, 47.322701]]}}, "run_times": ["r²SCAN relaxation of a strained layer in the DFT code, 4 runs (20 atoms): 36 to 55 s each on 16 vCPUs (AMD EPYC, Intel Xeon).", "r²SCAN bands and permittivity of a strained layer in the DFT code, 2 runs (20 atoms): 158 to 170 s each on 16 vCPUs (AMD EPYC, Intel Xeon).", "r²SCAN, HSE06, dielectric-dependent hybrid and spin–orbit levels of a strained layer in the DFT code, 2 runs (20 atoms): 126 to 153 s each on 16 vCPUs (AMD EPYC).", "r²SCAN relaxation of the superlattice (120 atoms): 290 s on 16 vCPUs (AMD EPYC)."]}